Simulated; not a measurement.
{"formula": "CsCaPmCl6", "space_group": "P-31c", "property": "effective masses", "method": {"name": "r²SCAN+rVV10 without spin–orbit coupling or phonons, as the bare bands' conductivity masses, averaged over each edge's carriers at 300 K", "program": "Our DFT code and BoltzTraP2 26.3.1"}, "notes": ["A carrier's mass is the harmonic mean over directions.", "The distance to the next band is the least at one k-point, among the states within 0.1 eV of the edge.", "Real 4f levels, which are left out, can lie within the gap, and then take the place of a band edge.", "Coordinates of k are in the reciprocal axes of the conventional cell.", "The remaining notes are on the crystal's structure and ground state.", "Pm is calculated as trivalent, with its 4f electrons held in the core, so their moment and levels are left out. Its PAW file is pslibrary's, regenerated with an added f projector that was set by agreement with VASP.", "The gap in r²SCAN+rVV10 is usually too narrow, but the 4f levels that are left out, above all Pr's and Tb's, can really lie inside a wide gap, and make the real one narrower still."], "caution": "Some of these results are doubtful; see the notes after them.", "values": {"electron_mass_mₑ": 10, "electron_masses_by_direction_mₑ": {"in the ab plane": 7.8, "along c": 28}, "electron_density_of_states_mass_mₑ": 17, "effective_density_of_conduction_states_at_300_K_per_cm3": 1.8e+21, "conduction_bottom_at": "near k = (0.27, 0.27, 0.33)", "distance_to_the_next_conduction_band_eV": 0.0, "hole_mass_mₑ": 6.2, "hole_masses_by_direction_mₑ": {"in the ab plane": 6.5, "along c": 5.6}, "hole_density_of_states_mass_mₑ": 9.5, "effective_density_of_valence_states_at_300_K_per_cm3": 7.4e+20, "valence_top_at": "Γ", "distance_to_the_next_valence_band_eV": 0.0}, "structure": {"cell": {"a": 7.191, "c": 14.359}, "sites": [["Cs", "2b", 0, 0, 0], ["Ca", "2c", "1/3", "2/3", 0.25], ["Pm", "2d", "2/3", "1/3", 0.25], ["Cl", "12i", 0.0006, 0.3867, 0.641]], "relaxed_in": "r²SCAN+rVV10", "starting_structure": "a calculated one from the Alexandria database"}, "ground_state": {"method": "r²SCAN+rVV10", "program": "our DFT code", "energy_above_hull_meV_per_atom": 66, "magnetic_order_without_4f_moments": "none"}, "notes_on_the_results": {"notes": ["A check of the slopes at some points suggests that the interpolation makes the electrons about 11% too heavy."], "on_the_method": {"known_error": "We have no test on bands as narrow as its electrons' and holes', whose masses depend strongly on the functional, and whose real carriers often hop as small polarons."}}, "run_times": {"this_property": ["Our DFT code, r²SCAN+rVV10 single point with band energies, 5 runs (18 atoms, 32 k-points): from 15 s (bands at 17 k-points) to 42 s (bands at 320 k-points) on 16 vCPUs, summing to 2.2 min.", "Our DFT code, r²SCAN+rVV10 single point with band energies (18 atoms, 32 k-points, bands at 1 k-point): 19 s on 4 vCPUs (Intel Xeon).", "BoltzTraP2, band interpolation and Boltzmann transport (18 atoms, 24 bands, 213 irreducible k-points): 9 s on 4 vCPUs (AMD EPYC).", "Together these used 37 vCPU-minutes."]}}